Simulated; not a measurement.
{"formula": "NiPd8Cu2", "space_group": "C2/m", "property": "orbital make-up of the electronic states", "method": {"name": "r²SCAN, with Löwdin's projections of the states", "program": "our DFT code", "known_error": "In our tests on 61 crystals, our DFT code and VASP agreed within 0.05 eV on a centre and 1 point on a share nine times in ten, but another choice of orbitals often changes a share by 10 to 60% of itself, and typically moves a centre by 0.1 eV, or by 0.3 for an early metal's d and 0.7 for a metal's p."}, "notes": ["Our DFT code projects the states on free atoms' orbitals, made orthogonal by Löwdin's method, and our own script averages over energy, so counts and shares are approximate.", "A shell's centre is the mean energy of the middle 80% of its filled states, over all its element's atoms, and its marks are the means around their 10% and 90% points. Its count includes its share of the bonds, so a formally empty shell has one too.", "Energies are from the Fermi level, and states are counted down to −12 eV. A shell may have gaps between its marks, so its centre is a mean and needn't be a level. Weight in a distant band can pull a mark far out, and the centre too.", "Densities of states are of both spins, and are converged to about 5%, except beside narrow peaks and in dips. Those at the Fermi level are averaged over about 0.1 eV, so beside a steep edge they take in its tail.", "The rest of the states lies in shells that aren't named, such as most elements' outer s, or in no orbital, as between the atoms. Most metals' empty p shells aren't projected on, so their neighbours' counts and shares take in part of that weight.", "The remaining notes are on the crystal's structure and ground state.", "r²SCAN can give a metal moments that are too large, or that the real one lacks, and can choose the wrong order."], "values": {"filled_shells": {"Ni 3d": {"electrons_per_atom": 8.6, "centre_eV": -2.41, "lower_mark_eV": -4.3, "upper_mark_eV": -0.7}, "Pd 4d": {"electrons_per_atom": 9.3, "centre_eV": -2.65, "lower_mark_eV": -4.7, "upper_mark_eV": -0.6}, "Cu 3d": {"electrons_per_atom": 9.8, "centre_eV": -2.07, "lower_mark_eV": -3.7, "upper_mark_eV": -0.8}}, "states_at_the_fermi_level_per_eV_per_atom": 0.91, "mean_states_per_eV_per_atom_in_ranges_from_the_fermi_level": {"−1.5 to 0 eV": 1.83, "−0.3 to 0 eV": 1.23, "0 to 0.3 eV": 0.71, "0 to 1.5 eV": 0.42}, "shares_at_the_fermi_level_percent": {"Pd 4d": 76, "Ni 3d": 8, "Cu 3d": 6, "the rest": 10}, "states_at_the_fermi_level_per_eV_per_atom_of_its_element": {"Ni 3d": 0.76, "Pd 4d": 0.95, "Cu 3d": 0.31}}, "structure": {"cell": {"a": 13.721, "b": 3.872, "c": 6.079, "beta": 106.43}, "sites": [["Ni", "2a", 0, 0, 0], ["Pd", "4i", 0.0945, 0, 0.4505], ["Pd", "4i", 0.1812, 0, 0.9127], ["Pd", "4i", 0.361, 0, 0.8102], ["Pd", "4i", 0.4539, 0, 0.2684], ["Cu", "4i", 0.2733, 0, 0.3641]], "relaxed_in": "r²SCAN", "starting_structure": "a calculated one from the Alexandria database"}, "ground_state": {"method": "r²SCAN", "program": "our DFT code", "energy_above_hull_meV_per_atom": 19, "magnetic_order": "ferromagnetic"}, "notes_on_the_results": {"notes": ["Within 1.5 eV of the Fermi level the density of states, per eV and atom and averaged over about 0.1 eV, is highest (2.30) at the lower end of that range. Within 1.5 eV of the Fermi level it is lowest (0.24) at +1.15 eV."]}, "run_times": {"this_property": ["Our DFT code, r²SCAN single point with density of states (11 atoms, 588 k-points, 41×41×41 k-mesh for the density of states, spin-polarised): 88 min on 16 vCPUs (Intel Xeon)."]}}